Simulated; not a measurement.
{"formula": "Rb2NpCl4F2", "space_group": "C2/m", "property": "band gap", "method": {"name": "HSE06, without phonons or spin–orbit coupling", "program": "dft", "known_error": "We have no test on such magnets, and in our tests on four magnetic dioxides of actinides HSE06 missed the measured gap by 0.3 eV on average."}, "notes": ["The least direct gap is taken within one spin.", "HSE06 with spin–orbit coupling isn't set up here for magnets.", "Spin–orbit coupling, which is left out, splits a partly filled f shell, and may change this gap markedly.", "Coordinates of k are in the reciprocal axes of the conventional cell.", "The remaining notes are on the crystal's structure and ground state.", "A partly filled 5f shell has several states in r²SCAN, and a calculation can end in one that is up to 0.1 eV per atom above the lowest, with another gap and another ranking of the magnetic orders.", "The ground state's moments on neptunium are the spins alone, without the orbital moments that spin–orbit coupling brings. The real moments on neptunium, and their order, may be quite different, or they may vanish.", "r²SCAN puts the filled 5f levels of neptunium too high and the empty ones too low, so the real gap may be much wider than r²SCAN's, as it was by 1.5 to 2 eV in our tests of three dioxides.", "r²SCAN+rVV10 can choose the wrong magnetic order, or give one to a crystal that really has none."], "caution": "The crystal's structure or ground state is in some doubt; see the notes after the results.", "structure": {"cell": {"a": 11.446, "b": 7.467, "c": 5.593, "beta": 100.07}, "sites": [["Rb", "4i", 0.3355, 0, 0.682], ["Np", "2a", 0, 0, 0], ["Cl", "8j", 0.105, 0.2575, 0.7909], ["F", "4i", 0.144, 0, 0.2877]], "relaxed_in": "r²SCAN+rVV10", "starting_structure": "a calculated one from the Alexandria database"}, "values": {"band_gap_eV": 3.76, "gap_type": "indirect", "valence_top_at": "zone-boundary point k = (0, 0, 0.5)", "conduction_bottom_at": "zone-boundary point k = (0.5, 0.5, 0)", "least_direct_gap_eV": 3.83, "least_direct_gap_at": "zone-boundary point k = (0, 0, 0.5)", "band_gap_with_spin_orbit_eV": null}, "ground_state": {"method": "r²SCAN+rVV10", "program": "dft", "energy_above_hull_meV_per_atom": 16, "band_gap_eV": 1.82, "magnetic_order": "ferromagnetic", "kind_of_order_is_decided_in_this_method": false}, "notes_on_the_results": {"notes": ["Both edges belong to the majority spin.", "The remaining notes are on the crystal's structure and ground state.", "The magnetic order is undecided, since the lowest states are too close to rank with confidence.", "The magnetic order is in doubt, since the runs that ranked the orders may have filled the orbitals differently."]}, "run_times": {"this_property": ["HSE06 single point with band energies, 2 runs (9 atoms, 36 k-points, bands at 5 k-points, spin-polarised): 2.3 to 8.4 min each on 16 vCPUs (Intel Xeon).", "PBEsol+U single point, 2 runs (9 atoms, 12 k-points, spin-polarised): 10 to 53 s each on 4 vCPUs (Intel Xeon).", "PBEsol+U search for the lowest filling of the orbitals (9 atoms, 12 k-points, spin-polarised, light settings): 85 s on 4 vCPUs (Intel Xeon).", "Together these used 3.0 vCPU-hours."]}}